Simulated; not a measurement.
{"formula": "Sc2CuSi3", "space_group": "Fmmm", "property": "orbital make-up of the electronic states", "method": {"name": "r²SCAN, with Löwdin's projections of the states", "program": "our DFT code", "known_error": "In our tests on 61 crystals, our DFT code and VASP agreed within 0.05 eV on a centre and 1 point on a share nine times in ten, but another choice of orbitals often changes a share by 10 to 60% of itself, and typically moves a centre by 0.1 eV, or by 0.3 for an early metal's d and 0.7 for a metal's p."}, "notes": ["Our DFT code projects the states on free atoms' orbitals, made orthogonal by Löwdin's method, and our own script averages over energy, so counts and shares are approximate.", "A shell's centre is the mean energy of the middle 80% of its filled states, over all its element's atoms, and its marks are the means around their 10% and 90% points. Its count includes its share of the bonds, so a formally empty shell has one too.", "Energies are from the Fermi level, and states are counted down to −12 eV, or −17 for Sc 3d and Si 3p. A shell may have gaps between its marks, so its centre is a mean and needn't be a level. Weight in a distant band can pull a mark far out, and the centre too.", "Densities of states are of both spins, and are converged to about 5%, except beside narrow peaks and in dips. Those at the Fermi level are averaged over about 0.1 eV, so beside a steep edge they take in its tail.", "The rest of the states lies in shells that aren't named, such as most elements' outer s, or in no orbital, as between the atoms. Most metals' empty p shells aren't projected on, so their neighbours' counts and shares take in part of that weight.", "The d shell of Sc is wide enough to take in part of the neighbours' states, so its weight in the filled states and at the Fermi level can be too high."], "values": {"filled_shells": {"Sc 3d": {"electrons_per_atom": 2.0, "centre_eV": -2.21, "lower_mark_eV": -6.8, "upper_mark_eV": -0.3}, "Cu 3d": {"electrons_per_atom": 9.7, "centre_eV": -4.3, "lower_mark_eV": -5.3, "upper_mark_eV": -3.1}, "Si 3p": {"electrons_per_atom": 3.2, "centre_eV": -4.05, "lower_mark_eV": -8.1, "upper_mark_eV": -1.4}}, "states_at_the_fermi_level_per_eV_per_atom": 0.29, "mean_states_per_eV_per_atom_in_ranges_from_the_fermi_level": {"−1.5 to 0 eV": 0.35, "−0.3 to 0 eV": 0.32, "0 to 0.3 eV": 0.34, "0 to 1.5 eV": 0.42}, "shares_at_the_fermi_level_percent": {"Sc 3d": 68, "Si 3p": 16, "Cu 3d": 4, "the rest": 13}, "states_at_the_fermi_level_per_eV_per_atom_of_its_element": {"Sc 3d": 0.6, "Cu 3d": 0.064, "Si 3p": 0.093}}, "structure": {"cell": {"a": 7.473, "b": 7.806, "c": 13.52}, "sites": [["Sc", "8f", 0.25, 0.25, 0.25], ["Sc", "8g", 0.243, 0, 0], ["Cu", "8i", 0, 0, 0.3331], ["Si", "8i", 0, 0, 0.169], ["Si", "16m", 0, 0.244, 0.4153]], "relaxed_in": "r²SCAN", "starting_structure": "a calculated one from the Alexandria database"}, "ground_state": {"method": "r²SCAN", "program": "our DFT code", "energy_above_hull_meV_per_atom": 17, "magnetic_order": "none"}, "notes_on_the_results": {"notes": ["Within 1.5 eV of the Fermi level the density of states, per eV and atom and averaged over about 0.1 eV, is highest (0.81) at +1.35 eV. Within 1.5 eV of the Fermi level it is lowest (0.15) at +0.60 eV."]}, "run_times": {"this_property": ["Our DFT code, r²SCAN single point with density of states (12 atoms, 7×7×7 k-mesh, 13×13×13 k-mesh for the density of states): 37 s on 16 vCPUs (AMD EPYC)."]}}